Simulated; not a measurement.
{"formula": "Mg2ZnSe2S", "space_group": "Cmc2_1", "property": "point defect", "of": {"defect": "Mg on Zn's site"}, "method": {"name": "r²SCAN supercell at one k-point, searched from several starting structures in PBEsol, corrected for its size, and set against HSE06's band edges", "program": "VASP 6.6.1, with our DFT code for the band edges and the permittivity, and pydefect 0.10.1 for the correction", "known_error": "This sort of defect wasn't checked systematically, but donors' levels deeper than 0.1 eV were 0.4 eV from measured ones on average, and anion vacancies' 0.6 eV, and localised holes were up to 0.8 eV too deep; formation energies were 0.5 eV off for Schottky and Frenkel pairs, nearly all in halides, and a like calculation of neutral oxygen vacancies was 0.8 eV off."}, "notes": ["Charges from +2 to −2 were calculated, in a supercell of 48 atoms whose images lie 9.6 Å apart. There, at one mean-value k-point, away from Γ, VASP relaxed 17 defect structures with PBEsol, and then, with r²SCAN, the best at each charge that the defect held. A relaxation stops, often at its first step in the second functional, once it is predicted to gain under 4 meV more in the first or 8 meV in the second, and that gain is counted. One that runs out of steps may have up to 50 meV left. The size correction (after Kumagai and Oba) uses a static permittivity of 7.2 to 7.8 by axis.", "The remaining notes are on the crystal's structure and ground state.", "The gap in r²SCAN is typically 20 to 30% too narrow, by our tests."], "caution": "Some of these results are doubtful; see the notes after them.", "structure": {"cell": {"a": 12.335, "b": 7.063, "c": 6.575}, "sites": [["Mg", "8b", 0.1598, 0.1744, 0], ["Zn", "4a", 0, 0.3483, 0.4813], ["Se", "8b", 0.1596, 0.1752, 0.6086], ["S", "4a", 0, 0.3472, 0.1233]], "relaxed_in": "r²SCAN", "starting_structure": "a calculated one from the Alexandria database"}, "values": {"host_band_gap_eV": 3.53, "stable_charges": [1, 0], "transition_levels": [{"charges": "+1/0", "above_valence_band_eV": 0.08, "below_conduction_band_eV": 3.45, "kind": "hole localised at the defect"}], "formation_energy_with_fermi_level_at_valence_band_top_eV": {"+1": -0.18, "0": -0.1}, "formation_energy_with_fermi_level_in_mid_gap_eV": -0.1, "growth_for_these_energies": {"favours_the_defect": "most", "chemical_potentials_from_elements_at_0_K_eV": {"Mg": -1.24, "Zn": 0.0}, "in_equilibrium_with": ["the phases into which the crystal would decompose, in its place", "solid MgSe from the Materials Project", "solid ZnSe from the Materials Project"]}, "unpaired_electrons": {"+1": 1, "0": 0}}, "ground_state": {"method": "r²SCAN", "program": "our DFT code", "energy_above_hull_meV_per_atom": 30, "magnetic_order": "none"}, "notes_on_the_results": {"notes": ["Aligned by the mean electrostatic potential, HSE06's valence-band top lies 0.38 eV below r²SCAN's, and its conduction-band bottom 0.04 eV above r²SCAN's, whose gap is 3.12 eV with the supercell's settings. Unless it is said below, a deep level stays put while those edges move, so its depth changes by that edge's shift.", "At the level (+1/0) the hole is localised on a single Se (one with 4 Mg neighbours). Its energy is taken from the orbital that it empties, in the distorted cell with that orbital filled, since r²SCAN would spread it out, and moves with the valence-band top from r²SCAN to HSE06.", "At a charge of 0, it has 2 S at 2.45 Å and 2 Se at 2.56 Å, where Zn had 2 S at 2.35 Å and 2 Se at 2.46 Å. At a charge of +1 the defect has the localised hole. 75% of its orbital is on one Se. The Se's 4 bonds to Mg, of 2.56 Å, lengthen by between 0.04 and 1.20 Å. The Se moves 0.48 Å relative to those neighbours.", "These energies put the crystal 30 meV per atom above its competing phases of other formulas, so it is taken as level with them, which narrows the chemical potentials' range or fixes them.", "These further numbers aren't settled. The distortion that traps the hole costs 1.22 eV, so that its light would peak at 2.23 eV.", "With the Fermi level at the valence-band top, the formation energy is 1.66 eV at a charge of +2. By these runs that charge is never stable, and in a larger cell the defect may not keep it.", "With the Fermi level less than 0.18 eV above the valence-band top its energy is below zero, so it would form until it had pushed the Fermi level back.", "The level (+1/0) lies so near the valence-band top that the charge +1 may not be stable. An electron that might trap itself beside it wasn't sought. Only the nearest neighbours are listed, so longer bonds may be left out. HSE06 often makes so wide a gap too narrow, by a few tenths of an eV or, in the widest, by over 2 eV, so levels may lie further from one edge or both than is given, and one just inside the true gap may be missed. The edges' error also passes into the formation energies of charged states, and of those with a shallow or localised carrier."]}, "run_times": {"this_property": ["Our DFT code, r²SCAN single point (12 atoms, 36 k-points): 10 s on 4 vCPUs (AMD EPYC).", "Our DFT code, HSE06 single point (12 atoms, 3×3×3 k-mesh): 38 s on 16 vCPUs (AMD EPYC).", "Our DFT code, r²SCAN single point with band energies (12 atoms, 64 k-points, bands at 4 k-points): 14 s on 4 vCPUs (AMD EPYC).", "Our DFT code, r²SCAN DFPT Γ-point phonons, permittivity and Born charges with their ground state (12 atoms, 36 k-points, further k-points of its own for the field's response): 40 s on 16 vCPUs (AMD EPYC).", "pydefect, finite-size charge corrections, 18 runs: 2 to 6 s each on 4 vCPUs (AMD EPYC), summing to 53 s.", "Its runs, timed or not, include those on the perfect crystal, and any on an element, but not those behind its hull of competing phases."]}}